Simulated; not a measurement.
{"formula": "LaCoRhAs2", "space_group": "P4/nmm", "property": "magnetic ground state among collinear orders", "method": {"name": "r²SCAN", "program": "dft", "known_error": "On metals of V to Ni other than oxides and halides in our tests, it told rightly whether a magnet has a net moment or is an antiferromagnet in 82 of 96, made strong magnets' net moments 14% too large on average, and gave moments to 13 of 22 that have no magnetic order. Its competing phases and elements may have used any of our builds. Put on one zero, their energies agreed within 0.13 meV per atom in nine of ten, but about one magnetic run in fifty ended in another state."}, "notes": ["The moments are spins alone, and a site's is that within a sphere whose radius is about 0.4 of its atom's shortest bond.", "Moments that are too large can reverse the polarisation's sign, as they do in iron.", "r²SCAN puts the magnetic metals Cr, Fe and Co too low in energy beside many of their compounds, so one that has been made can seem unstable, most of all where that element is among its competing phases.", "In our tests r²SCAN made most magnetic metals' net moments too large, a few by over half. A weak moment can be several times too large, and even a large one may not be real."], "caution": "Some of these results are doubtful; see the notes after them.", "values": {"magnetic_order": "ferromagnetic", "kind_of_order_is_decided_in_this_method": false, "net_moment_μB_per_formula_unit": 1.1, "magnetisation_T": 0.14, "site_moments_μB": {"Co": 1.19}, "spin_polarisation_at_fermi_level_percent": -13, "list_of_orders": [{"order": "spins opposed in none of the Co–Co pairs at 3.05 Å, none at 4.31 Å and all at 9.68 Å", "energy_meV_per_magnetic_atom": -0.3}, {"order": "parallel spins", "energy_meV_per_magnetic_atom": 0}, {"order": "spins opposed in 1/4 of the Co–Co pairs at 3.05 Å, half at 4.31 Å and none at 9.68 Å", "energy_meV_per_magnetic_atom": 32}, {"order": "spins opposed in half of the Co–Co pairs at 3.05 Å, all at 4.31 Å and all at 9.68 Å", "energy_meV_per_magnetic_atom": 56}, {"order": "spins opposed in all of the Co–Co pairs at 3.05 Å, none at 4.31 Å and all at 9.68 Å", "energy_meV_per_magnetic_atom": 139}]}, "structure": {"origin_choice": 2, "cell": {"a": 4.304, "c": 9.689}, "sites": [["La", "2c", 0.25, 0.25, 0.2451], ["Co", "2a", 0.75, 0.25, 0], ["Rh", "2c", 0.25, 0.25, 0.6206], ["As", "2b", 0.75, 0.25, 0.5], ["As", "2c", 0.25, 0.25, 0.8813]], "relaxed_in": "r²SCAN", "starting_structure": "a calculated one from the Open Quantum Materials Database"}, "ground_state": {"method": "r²SCAN", "program": "dft", "energy_above_hull_meV_per_atom": 82}, "notes_on_the_results": {"notes": ["By their coarse meshes of k-points, the list's energies can be several meV off.", "The polarisation is averaged over about 0.1 eV, and is negative since it favours the minority spin.", "Another structure of this formula, one built by analogy with a form of LaNiRhAs₂, in space group P4/nmm too but with its atoms arranged differently, lies 52 meV per atom below the crystal.", "The magnetic order is undecided, since the lowest states are too close to rank with confidence. One of them has opposed spins and no net moment, and the values are for another.", "This is the lowest state found from ten collinear starts. The list's distances and energies, per Co, are from rougher runs with fewer k-points, on the structure relaxed from parallel spins. With the full k-points, and relaxed only where that promised a gain, the best other state lies 1.4 meV per Co higher. The list leaves out further states, from +56 up."]}}